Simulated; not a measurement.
{"formula": "La2Cu3Au", "space_group": "Fmmm", "property": "relaxed structure and formation energy", "method": {"name": "r²SCAN", "program": "our DFT code", "known_error": "On alloys and other crystals with few anions or none in our tests, it missed measured formation enthalpies by 0.05 eV per atom and volumes by 1.5% on average. Its competing phases and elements may have used any of our builds. Put on one zero, their energies agreed within 0.13 meV per atom in nine of ten, but about one magnetic run in fifty ended in another state."}, "notes": ["A learned potential took the relaxation's first steps, and DFT finished it. No distortion of lower symmetry was looked for, except any that an order of spins or orbitals brings, so the crystal may be unstable against one.", "The values with spin–orbit coupling rest on a further run, with no atom moved. All the others leave it out. In our tests on six compounds, our DFT code and VASP differed by 0.01 eV per atom on average in the coupling's effect on the formation energy.", "The hull is built from a list of measured and predicted phases of these elements, in the same method. Most of those were relaxed by a learned potential and then loosely by DFT, which in a few left the potential's cell as it was.", "In our tests the cohesive energies of 22 transition metals missed by 0.4 eV per atom on average, and a compound carries its elements' errors in proportion.", "The states at the Fermi level are averaged over about 0.1 eV.", "A label such as La1 counts that element's sites, in the structure's order.", "The formation energy is relative to double hcp La, fcc Cu and fcc Au.", "Our list of phases has no other structure of this formula, so none was compared."], "structure": {"cell": {"a": 7.75, "b": 8.803, "c": 15.251}, "sites": [["La", "8f", 0.25, 0.25, 0.25], ["La", "8g", 0.2487, 0, 0], ["Cu", "8i", 0, 0, 0.1612], ["Cu", "16m", 0, 0.2413, 0.0806], ["Au", "8i", 0, 0, 0.333]], "relaxed_in": "r²SCAN", "before_relaxation": {"source": "a calculated one from the Alexandria database", "space_group": "Fmmm", "cell": {"a": 7.693, "b": 8.912, "c": 15.377}, "sites": [["La", "8f", 0.25, 0.25, 0.25], ["La", "8g", 0.2487, 0, 0], ["Cu", "8i", 0, 0, 0.161], ["Cu", "16m", 0, 0.2417, 0.0808], ["Au", "8i", 0, 0, 0.3332]]}}, "values": {"formation_energy_eV_per_atom": -0.398, "energy_above_hull_meV_per_atom": 12, "cohesive_energy_eV_per_atom": 4.23, "band_gap_eV": 0.0, "states_at_fermi_level_per_eV_per_atom": 0.58, "unenhanced_sommerfeld_coefficient_mJ_per_K2_per_mol_of_atoms": 1.37, "density_g_per_cm3": 8.5, "volume_Å3_per_atom": 21.68, "magnetic_order": "none", "formation_energy_with_spin_orbit_eV_per_atom": -0.41, "band_gap_with_spin_orbit_eV": 0.0, "states_at_fermi_level_with_spin_orbit_per_eV_per_atom": 0.58, "dimensions_of_bonding": 3, "is_polar": false, "nearest_neighbours_Å": {"Cu–Cu": 2.45, "Cu–Au": 2.62, "La–Cu": 3.12, "La–Au": 3.19}, "neighbours": {"La1": "4 Au at 3.19 Å, 8 Cu at 3.23 Å and 2 La at 3.88 Å", "La2": "10 Cu (6 at 3.12 and 4 at 3.24 Å), 2 Au at 3.21 Å and 2 La at 3.85 and 3.90 Å", "Cu1": "2 Cu at 2.45 Å, 1 Au at 2.62 Å and 6 La (2 at 3.12 and 4 at 3.23 Å)", "Cu2": "2 Cu at 2.45 and 2.46 Å, 1 Au at 2.63 Å and 6 La (2 at 3.12, 2 at 3.23 and 2 at 3.24 Å)", "Au": "3 Cu (1 at 2.62 and 2 at 2.63 Å) and 6 La (4 at 3.19 and 2 at 3.21 Å)"}, "lowest_mixture_of_other_formulas": [{"formula": "LaAu", "space_group": "Cmcm", "share_of_atoms": 0.333, "formation_energy_eV_per_atom": -0.9, "structure_is_from": "the Materials Project"}, {"formula": "LaCu2", "space_group": "P6/mmm", "share_of_atoms": 0.333, "formation_energy_eV_per_atom": -0.195, "structure_is_from": "the Materials Project"}, {"formula": "LaCu5", "space_group": "P6/mmm", "share_of_atoms": 0.333, "formation_energy_eV_per_atom": -0.137, "structure_is_from": "the Materials Project"}], "energy_above_that_mixture_meV_per_atom": 12}, "notes_on_the_results": {"notes": ["The relaxed crystal is itself among the listed phases, one from Alexandria.", "No lower state came from starting with parallel or opposed spins."]}, "run_times": {"relaxation_and_ground_state": ["The learned potential PET-MAD, first guess at the structure, which DFT may not use (12 atoms): 10 s on 4 vCPUs (AMD EPYC).", "Our DFT code, r²SCAN single point, 7 runs (12 atoms): from 13 s (128 k-points, light settings) to 30 s (128 k-points, spin-polarised, light settings) on 4 vCPUs (AMD EPYC), summing to 2.5 min.", "Our DFT code, r²SCAN single point, 5 runs: from 12 s (12 atoms, 128 k-points, spin-polarised, light settings) to 37 s (24 atoms, 72 k-points, spin-polarised, light settings) on 16 vCPUs (AMD EPYC), summing to 1.9 min.", "Our DFT code, r²SCAN relaxation (12 atoms, 189 k-points, 4 steps): 12 s on 16 vCPUs (AMD EPYC).", "Our DFT code, r²SCAN single point with band energies (12 atoms, 189 k-points, bands at 160 k-points): 18 s on 16 vCPUs (AMD EPYC).", "Our DFT code, r²SCAN single point with density of states (12 atoms, 75 k-points, 600-point k-mesh for the density of states): 17 s on 16 vCPUs (AMD EPYC).", "Our DFT code, r²SCAN+SOC single point with density of states (12 atoms, 75 k-points, 600-point k-mesh for the density of states): 37 s on 16 vCPUs (AMD EPYC).", "Together these used 64 vCPU-minutes."]}}